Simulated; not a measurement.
{"formula": "Ti2RuIr", "space_group": "Fm-3m", "property": "orbital make-up of the electronic states", "method": {"name": "r²SCAN, with Löwdin's projections of the states", "program": "our DFT code", "known_error": "In our tests on 61 crystals, our DFT code and VASP agreed within 0.05 eV on a centre and 1 point on a share nine times in ten, but another choice of orbitals often changes a share by 10 to 60% of itself, and typically moves a centre by 0.1 eV, or by 0.3 for an early metal's d and 0.7 for a metal's p."}, "notes": ["Our DFT code projects the states on free atoms' orbitals, made orthogonal by Löwdin's method, and our own script averages over energy, so counts and shares are approximate.", "A shell's centre is the mean energy of the middle 80% of its filled states, over all its element's atoms, and its marks are the means around their 10% and 90% points. Its count includes its share of the bonds, so a formally empty shell has one too.", "Energies are from the Fermi level, and states are counted down to −12 eV, or −17 for Ti 3d. A shell may have gaps between its marks, so its centre is a mean and needn't be a level. Weight in a distant band can pull a mark far out, and the centre too.", "Densities of states are of both spins, and are converged to about 5%, except beside narrow peaks and in dips. Those at the Fermi level are averaged over about 0.1 eV, so beside a steep edge they take in its tail.", "The rest of the states lies in shells that aren't named, such as most elements' outer s, or in no orbital, as between the atoms. Most metals' empty p shells aren't projected on, so their neighbours' counts and shares take in part of that weight.", "These states are calculated without spin–orbit coupling, which would split Ir 5d."], "caution": "The crystal's structure or ground state is in some doubt; see the notes after the results.", "structure": {"cell": {"a": 6.159}, "sites": [["Ti", "8c", 0.25, 0.25, 0.25], ["Ru", "4a", 0, 0, 0], ["Ir", "4b", 0.5, 0.5, 0.5]], "relaxed_in": "r²SCAN", "starting_structure": "a calculated one from the Materials Project"}, "values": {"filled_shells": {"Ti 3d": {"electrons_per_atom": 2.8, "centre_eV": -3.36, "lower_mark_eV": -5.6, "upper_mark_eV": -0.8}, "Ru 4d": {"electrons_per_atom": 7.4, "centre_eV": -3.49, "lower_mark_eV": -5.5, "upper_mark_eV": -2.1}, "Ir 5d": {"electrons_per_atom": 7.9, "centre_eV": -4.36, "lower_mark_eV": -5.6, "upper_mark_eV": -2.5}}, "states_at_the_fermi_level_per_eV_per_atom": 0.95, "mean_states_per_eV_per_atom_in_ranges_from_the_fermi_level": {"−1.5 to 0 eV": 0.27, "−0.3 to 0 eV": 0.51, "0 to 0.3 eV": 1.78, "0 to 1.5 eV": 1.92}, "shares_at_the_fermi_level_percent": {"Ti 3d": 53, "Ru 4d": 23, "Ir 5d": 20, "the rest": 5}, "states_at_the_fermi_level_per_eV_per_atom_of_its_element": {"Ti 3d": 1.0, "Ru 4d": 0.86, "Ir 5d": 0.75}}, "ground_state": {"method": "r²SCAN", "program": "our DFT code", "energy_above_hull_meV_per_atom": 35, "magnetic_order": "ferromagnetic", "kind_of_order_is_decided_in_this_method": false}, "notes_on_the_results": {"notes": ["Within 1.5 eV of the Fermi level the density of states, per eV and atom and averaged over about 0.1 eV, is highest (2.27) at +1.15 eV. It stays above half of that from +0.03 to +1.48 eV. Within 1.5 eV of the Fermi level it is lowest (0.14) at −0.75 eV.", "The remaining notes are on the crystal's structure and ground state.", "The magnetic order is undecided, since the lowest states are too close to rank with confidence. DFT often gives a metal weak moments that the real one lacks, so this one's may not be real."]}, "run_times": {"this_property": ["Our DFT code, r²SCAN single point with density of states, 3 runs (4 atoms, 18×18×18 k-mesh for the density of states, spin-polarised): from 32 s (10×10×10 k-mesh) to 50 s (15×15×15 k-mesh) on 4 vCPUs (AMD EPYC), summing to 1.9 min."]}}